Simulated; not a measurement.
{"formula": "Rh4Zn3Ga", "space_group": "P4/mmm", "property": "electric field gradients and quadrupole couplings", "method": {"name": "r²SCAN", "program": "dft", "known_error": "In our tests on 74 crystals, 83 quadrupole couplings of various elements lay typically 10% from the measured ones, and within 25% four times in five, though small ones can be far off."}, "notes": ["The gradients are for atoms at rest. Vzz is the tensor's principal value of largest size. A coupling is the size of eQVzz/h, for the isotope's tabulated quadrupole moment Q (Stone, IAEA, INDC(NDS)-0833, 2021). A site's number counts its element's sites in the structure's order."], "caution": "Some of these results are doubtful; see the notes after them.", "values": {"sites": {"Rh": {"Vzz_1e21_V_per_m2": 1.24, "asymmetry": 0.72}, "Zn1": {"Vzz_1e21_V_per_m2": -0.03}, "Zn2": {"Vzz_1e21_V_per_m2": -0.68, "asymmetry": 0.0, "isotope": "67Zn", "quadrupole_coupling_size_MHz": 1.99, "highest_NQR_line_MHz": 0.598}, "Zn3": {"Vzz_1e21_V_per_m2": 0.73, "asymmetry": 0.0, "isotope": "67Zn", "quadrupole_coupling_size_MHz": 2.16, "highest_NQR_line_MHz": 0.647}, "Ga": {"Vzz_1e21_V_per_m2": 0.11, "asymmetry": 0.0, "Vzz_axis": "along c", "isotope": "69Ga", "quadrupole_coupling_size_MHz": 0.448, "highest_NQR_line_MHz": 0.224}}}, "structure": {"cell": {"a": 4.224, "c": 5.968}, "sites": [["Rh", "4i", 0, 0.5, 0.2524], ["Zn", "1a", 0, 0, 0], ["Zn", "1b", 0, 0, 0.5], ["Zn", "1c", 0.5, 0.5, 0], ["Ga", "1d", 0.5, 0.5, 0.5]], "relaxed_in": "r²SCAN", "starting_structure": "a calculated one from the Open Quantum Materials Database"}, "ground_state": {"method": "r²SCAN", "program": "dft", "energy_above_hull_meV_per_atom": 0, "magnetic_order": "none"}, "notes_on_the_results": {"notes": ["At Ga, a coarser mesh of k-points changes the gradient by 17%.", "By Löwdin's projections, Ga's p orbital along the axis of Vzz holds 0.84 electrons, and the two across it 0.84 each on average. These counts move charge from anions to cations, so they compare only between sites with like neighbours, and to about 0.03 electron. In our tests an imbalance of under 0.2 electron followed the gradient poorly.", "At Rh, Zn1, Zn2 and Zn3, a coarser mesh of k-points may change the gradient by up to a quarter, or by 0.04 × 10²¹ V/m² where it is small.", "At Zn1 the asymmetry comes out as 0.00, and 67Zn's coupling and highest NQR line as 0.078 and 0.023 MHz. Only Vzz is given as a value, and it shows only that the gradient is near zero, since in a metal so small a one may be mostly the k-mesh's noise."]}, "run_times": {"this_property": ["r²SCAN single point with electric field gradients (8 atoms, 3,600 k-points): 15 s on 16 vCPUs (AMD EPYC).", "r²SCAN single point with electric field gradients (8 atoms, 1,694 k-points): 29 s on 4 vCPUs (AMD EPYC).", "r²SCAN single point (8 atoms, 810 k-points): 24 s on 4 vCPUs (AMD EPYC).", "Together these used 7.5 vCPU-minutes."]}}